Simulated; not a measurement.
{"formula": "W18O49", "space_group": "P2/m", "property": "Bader charges", "method": {"name": "r²SCAN+U (U = 3 eV on W), with Bader's analysis of the density", "program": "our DFT code", "known_error": "In our tests on over 100 crystals, our DFT code's and VASP's mean charges of an element differed by 0.01 e in the median, and by about 0.3 e at most, in perchlorates, where our DFT code's match a calculation with all the electrons."}, "notes": ["Sites are numbered by element in the order of the structure's list, and are given only where an element's atoms differ by 0.05 e or more.", "A Bader charge is not an oxidation state: in a salt it's usually smaller, and in an alloy it also counts how the atoms share the space.", "Our own script averages the atoms' charges, and gives any maximum of the density on a bond between two like atoms of a non-metal or metalloid to those atoms.", "Electrons between the atoms, as in an electride, count as an atom's unless the density has a maximum there.", "The values leave out spin–orbit coupling.", "The remaining notes are on the crystal's structure and ground state.", "r²SCAN+U can choose the wrong magnetic order, or give one to a crystal that really has none.", "A U can give moments to a compound with one d electron that really has none, as it does the metal SrVO₃, and VO₂, whose ions really pair."], "caution": "The crystal's structure or ground state is in some doubt; see the notes after the results.", "structure": {"cell": {"a": 14.059, "b": 3.788, "c": 17.76, "beta": 110.2}, "sites": [["W", "2m", 0.0264, 0, 0.7762], ["W", "2m", 0.0777, 0, 0.5779], ["W", "2m", 0.1238, 0, 0.0871], ["W", "2m", 0.1973, 0, 0.4144], ["W", "2m", 0.2514, 0, 0.7585], ["W", "2m", 0.2842, 0, 0.9533], ["W", "2m", 0.3506, 0, 0.2782], ["W", "2m", 0.3706, 0, 0.6273], ["W", "2m", 0.4971, 0, 0.8588], ["O", "1a", 0, 0, 0], ["O", "2m", 0.0319, 0, 0.1483], ["O", "2m", 0.0801, 0, 0.4643], ["O", "2m", 0.0867, 0, 0.313], ["O", "2m", 0.1029, 0, 0.697], ["O", "2m", 0.1775, 0, 0.8422], ["O", "2m", 0.2057, 0, 0.0158], ["O", "2m", 0.2302, 0, 0.6391], ["O", "2m", 0.2293, 0, 0.1863], ["O", "2m", 0.2853, 0, 0.3592], ["O", "2m", 0.3022, 0, 0.5184], ["O", "2m", 0.3587, 0, 0.8709], ["O", "2m", 0.3873, 0, 0.7456], ["O", "2m", 0.4119, 0, 0.0345], ["O", "2m", 0.415, 0, 0.1932], ["O", "2m", 0.4941, 0, 0.3547], ["O", "2n", 0.0351, 0.5, 0.7778], ["O", "2n", 0.0775, 0.5, 0.5788], ["O", "2n", 0.1256, 0.5, 0.0861], ["O", "2n", 0.191, 0.5, 0.4188], ["O", "2n", 0.2512, 0.5, 0.7595], ["O", "2n", 0.2841, 0.5, 0.9488], ["O", "2n", 0.3538, 0.5, 0.2803], ["O", "2n", 0.3678, 0.5, 0.63], ["O", "2n", 0.4894, 0.5, 0.8614]], "relaxed_in": "r²SCAN+U (U = 3 eV on W)", "starting_structure": "a measured one from the Crystallography Open Database"}, "values": {"mean_charges_e": {"W": 3.08, "O": -1.13}, "charges_of_unlike_sites_e": {"W1": 3.17, "W2": 2.78, "W3": 3.14, "W4": 3.12, "W5": 3.06, "W6": 3.14, "W7": 2.99, "W8": 3.17, "W9": 3.14, "O1": -1.11, "O2": -1.08, "O3": -1.23, "O4": -1.1, "O5": -1.2, "O6": -1.22, "O7": -1.1, "O8": -1.19, "O9": -1.1, "O10": -1.08, "O11": -1.11, "O12": -1.22, "O13": -1.2, "O14": -1.11, "O15": -1.07, "O16": -1.09, "O17": -1.13, "O18": -1.13, "O19": -1.11, "O20": -1.12, "O21": -1.1, "O22": -1.11, "O23": -1.12, "O24": -1.13, "O25": -1.12}, "mean_basin_volumes_Å3": {"W": 9.3, "O": 14.0}}, "ground_state": {"method": "r²SCAN+U", "program": "our DFT code", "energy_above_hull_meV_per_atom": 8, "magnetic_order": "antiferromagnetic"}, "notes_on_the_results": {"notes": ["The basins leave out 4% of the cell, where the density is under 0.001 electrons per bohr³.", "The remaining notes are on the crystal's structure and ground state.", "Against the structure on which the magnetic orders were first compared, the lowest one's relaxation shifts atoms by up to 0.12 Å.", "The ground state's Fermi level lies about 1.1 eV above a gap of about 0.5 eV, with 8 electrons between them for every 67 atoms.", "The crystal comes out as a metal with its U, which suits insulators: a U favours moments, and an order of charges or orbitals that would open a gap can be missed.", "The ground state leaves out spin–orbit coupling, which is strong on W, and can change or remove the moments, and with them the order and any gap.", "A U works against bonds between atoms of Mo or W, and favours moments in their place: in our tests with r²SCAN, it removed the pairs of MoO₂'s measured structure, and took the real La₂Mo₂O₇ from 9 to 67 meV per atom above the hull. Here such atoms have moments and lie near enough to bond, so those moments, the structure and any gap may be false, and the crystal may seem more stable than it is."]}, "run_times": {"this_property": ["Our DFT code, r²SCAN+U single point with Bader charges (67 atoms, 120 k-points, spin-polarised): 11 min on 32 vCPUs (AMD EPYC)."]}}